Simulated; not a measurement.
{"formula": "Ta3Si", "space_group": "P4_2/n", "property": "orbital make-up of the electronic states", "method": {"name": "r²SCAN, with Löwdin's projections of the states", "program": "our DFT code", "known_error": "In our tests on 61 crystals, our DFT code and VASP agreed within 0.05 eV on a centre and 1 point on a share nine times in ten, but another choice of orbitals often changes a share by 10 to 60% of itself, and typically moves a centre by 0.1 eV, or by 0.3 for an early metal's d and 0.7 for a metal's p."}, "notes": ["Our DFT code projects the states on free atoms' orbitals, made orthogonal by Löwdin's method, and our own script averages over energy, so counts and shares are approximate.", "A shell's centre is the mean energy of the middle 80% of its filled states, over all its element's atoms, and its marks are the means around their 10% and 90% points. Its count includes its share of the bonds, so a formally empty shell has one too.", "Energies are from the Fermi level, and states are counted down to −17 eV. A shell may have gaps between its marks, so its centre is a mean and needn't be a level. Weight in a distant band can pull a mark far out, and the centre too.", "Densities of states are of both spins, and are converged to about 5%, except beside narrow peaks and in dips. Those at the Fermi level are averaged over about 0.1 eV, so beside a steep edge they take in its tail.", "The rest of the states lies in shells that aren't named, such as most elements' outer s, or in no orbital, as between the atoms. Most metals' empty p shells aren't projected on, so their neighbours' counts and shares take in part of that weight.", "These states are calculated without spin–orbit coupling, which would split Ta 5d."], "caution": "The crystal's structure or ground state is in some doubt; see the notes after the results.", "structure": {"origin_choice": 2, "cell": {"a": 10.168, "c": 5.194}, "sites": [["Ta", "8g", 0.0364, 0.563, 0.2357], ["Ta", "8g", 0.104, 0.2312, 0.0244], ["Ta", "8g", 0.1496, 0.6641, 0.7188], ["Si", "8g", 0.045, 0.2194, 0.5309]], "relaxed_in": "r²SCAN", "starting_structure": "a calculated one from the Materials Project"}, "values": {"filled_shells": {"Ta 5d": {"electrons_per_atom": 4.1, "centre_eV": -2.24, "lower_mark_eV": -5.3, "upper_mark_eV": -0.5}, "Si 3p": {"electrons_per_atom": 3.0, "centre_eV": -3.87, "lower_mark_eV": -6.0, "upper_mark_eV": -1.7}}, "states_at_the_fermi_level_per_eV_per_atom": 0.49, "mean_states_per_eV_per_atom_in_ranges_from_the_fermi_level": {"−1.5 to 0 eV": 0.77, "−0.3 to 0 eV": 0.7, "0 to 0.3 eV": 0.43, "0 to 1.5 eV": 0.53}, "shares_at_the_fermi_level_percent": {"Ta 5d": 86, "Si 3p": 4, "the rest": 10}, "states_at_the_fermi_level_per_eV_per_atom_of_its_element": {"Ta 5d": 0.57, "Si 3p": 0.073}}, "ground_state": {"method": "r²SCAN", "program": "our DFT code", "energy_above_hull_meV_per_atom": 0, "magnetic_order": "none"}, "notes_on_the_results": {"notes": ["Within 1.5 eV of the Fermi level the density of states, per eV and atom and averaged over about 0.1 eV, is highest (0.99) at −1.15 eV. Within 1.5 eV of the Fermi level it is lowest (0.35) at +0.30 eV.", "The remaining notes are on the crystal's structure and ground state.", "Learned potentials relaxed some other structures of this formula and put them higher, and DFT didn't calculate them, so one may still be lower."]}, "run_times": {"this_property": ["Our DFT code, r²SCAN single point with density of states (32 atoms, 112 k-points, 637-point k-mesh for the density of states): 59 s on 16 vCPUs (AMD EPYC)."]}}